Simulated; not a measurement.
{"formula": "Ca2ScVO6", "space_group": "P2_1/c", "property": "Bader charges", "method": {"name": "r²SCAN, with Bader's analysis of the density", "program": "our DFT code", "known_error": "In our tests on over 100 crystals, our DFT code's and VASP's mean charges of an element differed by 0.01 e in the median, and by about 0.3 e at most, in perchlorates, where our DFT code's match a calculation with all the electrons."}, "notes": ["A Bader charge is not an oxidation state: in a salt it's usually smaller, and in an alloy it also counts how the atoms share the space.", "Our own script averages the atoms' charges, and gives any maximum of the density on a bond between two like atoms of a non-metal or metalloid to those atoms.", "The remaining notes are on the crystal's structure and ground state.", "In our tests on thirteen oxides of pentavalent V, the gap in r²SCAN was from 13% narrower than the measured one to 30% wider, and more often wider."], "structure": {"cell": {"a": 5.381, "b": 5.513, "c": 9.353, "beta": 124.89}, "sites": [["Ca", "4e", 0.2607, 0.0487, 0.7495], ["Sc", "2a", 0, 0, 0], ["V", "2d", 0.5, 0, 0.5], ["O", "4e", 0.1796, 0.024, 0.2638], ["O", "4e", 0.2626, 0.6943, 0.0427], ["O", "4e", 0.3545, 0.2199, 0.0462]], "relaxed_in": "r²SCAN", "starting_structure": "a calculated one from the Alexandria database"}, "values": {"mean_charges_e": {"Ca": 1.6, "Sc": 2.07, "V": 2.4, "O": -1.28}, "mean_basin_volumes_Å3": {"Ca": 11.4, "Sc": 8.1, "V": 6.1, "O": 12.8}}, "ground_state": {"method": "r²SCAN", "program": "our DFT code", "energy_above_hull_meV_per_atom": 59, "magnetic_order": "none"}, "run_times": {"this_property": ["Our DFT code, r²SCAN single point with Bader charges (20 atoms, 200 k-points): 13 s on 16 vCPUs (Intel Xeon)."]}}